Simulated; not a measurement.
{"formula": "AgMgAsO4", "space_group": "I-4", "property": "lattice thermal conductivity", "of": {"temperature_K": 600}, "method": {"name": "the phonons' Boltzmann equation with three-phonon, four-phonon and isotope scattering, and wave-like tunnelling between branches, on forces from r²SCAN", "program": "The DFT code, phono3py 4.13 and FourPhonon 1.3, with our own scripts for the force constants", "known_error": "In our tests near 300 K, some in PBEsol, crystals that were too anharmonic for this method or had imaginary modes came out at 0.3 to 4 times the measured value."}, "notes": ["The crystal is taken as perfectly ordered, and any mixing of its elements on one kind of site, as in a solid solution, would usually lower the conductivity, and greatly if their masses differ widely.", "Wavevectors q are in the reciprocal axes of the conventional cell.", "The remaining notes are on the crystal's structure and ground state.", "r²SCAN puts Cu's and Ag's filled d levels too high, so such a compound's gap is typically 0.8 to 1.5 eV too narrow, and can close."], "caution": "Some of these results are doubtful; see the notes after them.", "structure": {"cell": {"a": 5.25, "c": 7.857}, "sites": [["Ag", "2a", 0, 0, 0], ["Mg", "2b", 0, 0, 0.5], ["As", "2c", 0, 0.5, 0.25], ["O", "8g", 0.1494, 0.2806, 0.3713]], "relaxed_in": "r²SCAN", "starting_structure": "a calculated one from the Alexandria database"}, "values": {"conductivity_W_per_m_K": null}, "ground_state": {"method": "r²SCAN", "program": "dft", "energy_above_hull_meV_per_atom": 55, "magnetic_order": "none"}, "notes_on_the_results": {"notes": ["The conductivity isn't settled, since at 600 K the calculated widths of its phonons are on average 9.3% of their frequencies, and we trust this perturbation theory only up to 8%. The fitted force constants give no imaginary phonon.", "The solution itself came to 1.07 W/(m K), as a mean over directions. That and the figures below may be far off, and count as no values. In our tests, crystals that were too anharmonic mostly came out at 0.4 to 0.9 times their measured conductivities, but CuI at 4 times. The force constants were fitted to the forces in 206 randomly displaced supercells, with Born charges found by perturbation theory with r²SCAN.", "By direction, the solution came to 1.11 W/(m K) in the plane of a and b, and 0.97 along c.", "The heat capacity is 2.44 MJ/(m³ K). In displacements as large as classical thermal motion's, the cubic forces are 24% of the harmonic ones. The strongest bonds set that figure, which says little of a loosely held atom. Over all the modes, most of which carry little heat, the phonons' widths are on average 9.3% of their frequencies. Four-phonon collisions make 37% of the scattering of those that carry the heat.", "Half of the heat is carried by phonons below 37 cm⁻¹, and nine tenths below 299, in a spectrum that reaches 891 and whose widest gap runs from 556 to 822. Half is carried by free paths of over 4.1 nm, in modes that hold 1.2% of the heat capacity. Half is carried by phonons that are faster than 1.8 km/s, and half by those that live longer than 2.3 ps. These medians follow whichever modes still carry the heat, so more scattering can raise them.", "By frequency, in steps of 50 cm⁻¹ from zero, the shares of the heat are 60, 13, 7, 4, 2, 4, 3, 1 and 2%, with 4% above 450. By branch, counted from the lowest at each wavevector, the first 6 carry 26, 26, 17, 3, 3 and 4%, and the other 15 together 21%.", "These are the 8 modes with the largest shares of the heat on this mesh of 1,694 wavevectors, each with its number of equivalent wavevectors, its frequency, speed and lifetime, and their joint share: branch 3 at q = (1/11, 0, 0), ×4, 26 cm⁻¹, 4.4 km/s, 8.2 ps, 4.1%; branch 1 at q = (1/11, 0, 0), ×4, 7 cm⁻¹, 1.5 km/s, 56 ps, 3.3%; branch 2 at q = (1/11, 0, 1/7), ×8, 18 cm⁻¹, 2.2 km/s, 15 ps, 3.2%; branch 3 at q = (1/11, 0, 1/7), ×8, 36 cm⁻¹, 3.9 km/s, 4.3 ps, 3.1%; branch 2 at q = (1/11, 0, 0), ×4, 11 cm⁻¹, 1.9 km/s, 27 ps, 2.6%; branch 3 at q = (0, 0, 1/7), ×2, 25 cm⁻¹, 3.9 km/s, 11 ps, 2.3%; branch 1 at q = (1/11, 0, 1/7), ×8, 13 cm⁻¹, 1.5 km/s, 19 ps, 2.0%; branch 1 at q = (1/11, 1/11, 1/7), ×8, 16 cm⁻¹, 1.6 km/s, 17 ps, 1.7%. The modes nearest Γ also stand for the longer waves that the mesh misses, so their shares, and those of the lowest frequencies, depend on the mesh. The four-phonon rates are sampled at random, so the lifetime and share of a mode that is scattered mostly that way can be far off.", "It would be 41% higher without four-phonon scattering, the same with one isotope of each element, and the same by relaxation times, which treat every collision as resisting the flow. Tunnelling between modes gives 40% of it, or 0.43 W/(m K), which is left out of the shares of the heat above. Our own correction for the longest sound waves, which phono3py's mesh samples poorly, gives 7% of the conductivity. In grains of 100 nm, whose walls scatter every phonon, it is 0.99 W/(m K), or 93% as much. That includes 0.43 W/(m K) of tunnelling, which was calculated again with the walls' scattering added to the modes' widths. Of the heat in those grains, tunnelling aside, half is carried below 44 cm⁻¹ and nine tenths below 311, and the lowest three branches carry 65%. With tunnelling, the conductivity within such a grain is 1.03 W/(m K) along a, 1.03 along b and 0.89 along c. Tunnelling isn't calculated again for the mean values without four-phonon scattering and with one isotope of each element, but is held at 0.43 W/(m K).", "By the fitted force constants, the lowest optical mode at Γ is 69 cm⁻¹, moving the atoms mostly along c, with 60% of its kinetic energy on Ag, 17% on O and 16% on As; and the lowest mode of the waves that double the cell, at q = (1/2, 0, 1/2), is 33 cm⁻¹, moving the atoms mostly along c, with 61% of its kinetic energy on Ag, 18% on As and 16% on O. Under 40 cm⁻¹ the fit can be off by tens of cm⁻¹, and can hide a weak instability. A mode can be low because its atoms are heavy, so these shares needn't show which atom is held most loosely.", "At 600 K its phonons are strongly damped. Heat then also shifts their frequencies, which is left out, and can change the value by a third or more.", "A separate calculation of its harmonic spectrum, by frozen waves, found no imaginary mode at its own wavevectors."]}, "run_times": {"this_property": ["Drawing of randomly displaced supercells: 2 s on 4 vCPUs (AMD EPYC).", "r²SCAN single point, 208 runs: from 6 s (21 atoms, 9 k-points) to 21 s (35 atoms, 9 k-points) on 4 vCPUs (AMD EPYC), summing to 45 min.", "r²SCAN single point, 2 runs (35 atoms, 16 k-points): 10 s each on 16 vCPUs (AMD EPYC).", "r²SCAN DFPT permittivity and Born charges with their ground state (7 atoms, 5×5×5 k-mesh, further k-points of its own for the field's response): 24 s on 4 vCPUs (AMD EPYC).", "phono3py and FourPhonon, phonon Boltzmann transport with three-phonon scattering and randomly sampled four-phonon processes, after a fit of force constants to given forces (7 atoms, 1,694 three-phonon q-points): 3.5 min on 16 vCPUs (Intel Xeon).", "Together these used 4.1 vCPU-hours."]}}